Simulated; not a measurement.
{"property": "XPS core-level shifts at a defect", "host": "wurtzite BeO", "formula": "BeO", "space_group": "P6_3mc", "defect": "an interstitial H next to an interstitial H", "symbol": "H_i–H_i(0)", "charge": 0, "series": ["Core-level shifts of the host's atoms around an interstitial guest next to an interstitial H in wurtzite BeO"], "method": "Every value is calculated by DFT, and not measured, in the plane-wave PAW program VASP 6.6.1. The cell has 224 sites, on a lattice from r²SCAN in our DFT code, with one mean-value k-point, a cutoff of 410 eV and the PAW files Be_GW, H and O. The start is the lowest state of this charge in an earlier search of many sites, shapes and spins, in r²SCAN and HSE06. Its relaxation is in the meta-GGA r²SCAN, as a closed shell. That state's bonds, charges and core levels are used to choose at most three atoms, within 5.5 Å of the defect. On that structure, r²SCAN, the screened hybrid HSE06 and the GGA PBEsol give each one's binding energy as the difference of two total energies (ΔSCF), without and with a whole core hole. Its electron leaves the cell, the valence electrons relax, and the atoms and the other core electrons are held. The hole has no spin, and there is no spin–orbit coupling. Such an energy holds a constant of the PAW file, so only its shift is given, from a reference in the same supercell. Our own code aligns each cell with the perfect one by its far atoms' core levels, and takes out the potential of a charged defect's images, as Kumagai and Oba's point charges (Phys. Rev. B 89, 195205) in the crystal's calculated static permittivity. Bader charges are from critic2, with the smooth valence density summed in the whole density's basins, so they can differ from all-electron ones. The warm-ups start from neutral atoms' density, which in a charged cell draws a harmless warning from VASP's mixer (BRMIX).", "definitions": "A positive shift is to a higher binding energy. It's that between two peaks of one sample, with one Fermi level, in the limit of few defects. A defect that moves the Fermi level also moves all the peaks together, which isn't counted. A charged defect's own potential is counted, with no screening by free carriers or by a nearby defect of the other sign. The initial-state part is from the Kohn–Sham core level in the ground state, and the screening part is the rest, which is negative where the electrons screen the hole better than at the reference. The final state is the one that an SCF with a closed shell reached, and there are no satellites, widths or intensities. Few atoms lie beside a dilute defect, so a shift doesn't show that its peak could be seen. A small v is a vacancy.", "lab_check": "This method missed its lab check, whose mark was a mean miss of 25%. On 36 shifts of a host's atom with one or two known bonds changed, r²SCAN's mean miss was 0.63 eV, or 56% of the measured shifts' mean size (59% in HSE06 and 52% in PBEsol). Of the 34 that were measured at 0.3 eV or more, it gave 33 the right sign and 1 almost no shift, but it gave the smaller shift of Si–H in silicon the wrong sign. All are lines of O, C, Si, Ge or As, so no metal's line was checked, and none was measured at a lone defect in a bulk crystal. They are of the same bond at a surface, at an interface or in a film, where its strain, screening and charge differ. Our shift was too large in 13 of the 14 where our defect was charged (mostly O–H), and too small in 15 of the 22 where it was neutral. On 6 shifts between two forms of a guest, mostly in heavily doped or implanted samples, r²SCAN's mean miss was 2.55 eV (89%), with every sign right. Most of that miss is from two shifts in SiO₂ between forms of opposite charge, which it made about 2.5 times too large.", "known_error": "In our tests in r²SCAN, a cell about twice as large moved 35 shifts at 16 charged defects by a mean 0.02 eV (1.5% of their mean size) and at most 0.08, and 12 shifts at 6 neutral ones by a mean 0.04 eV (6%) and at most 0.15, at a deep defect in silicon. A cutoff of 600 eV with harder PAW files for the light elements moved 20 shifts by a mean 0.01 eV (0.7%). Like atoms' core levels in the perfect cells differ by up to 0.04 eV, and mostly by under 0.01, so a shift of under 0.1 eV means little. Searching 61 defects again, with three times the random moves, found a lower state at 7 of their 183 stable charges (4%).", "notes": ["H has no core level.", "For Be 1s, r²SCAN's initial-state shifts are rough, and so are its screening parts. The whole shifts aren't affected."], "lines": [{"line": "O 1s", "atom": "O11", "which": "of the O at and around the defect, the one with the largest initial-state shift, which is on or near a site of its own, 1.8 Å from the nearest part of the defect", "neighbours_in_r²SCAN": "4 Be at 1.61 to 1.72 Å", "Bader_charge_in_r²SCAN_e": -1.71, "against": "the line of O in the perfect crystal", "shift_eV": {"r²SCAN": -0.28, "HSE06": -0.27, "PBEsol": -0.27}, "agreement_between_methods": "The three methods agree on the sign. They span 0.01 eV, or 4% of their mean size.", "parts_in_r²SCAN_eV": {"initial_state": -0.16, "screening": -0.12}, "alignment_and_images_included_in_r²SCAN_eV": 0.03, "reference_sites_in_r²SCAN": [{"neighbours": "4 Be at 1.64 to 1.65 Å", "Bader_charge_e": -1.72}]}, {"line": "Be 1s", "atom": "Be5", "which": "of the Be at and around the defect, the one with the largest initial-state shift, which is on or near a site of its own, 1.6 Å from the nearest part of the defect", "neighbours_in_r²SCAN": "1 H at 1.61 Å and 4 O at 1.62 to 1.72 Å", "Bader_charge_in_r²SCAN_e": 1.73, "against": "the line of Be in the perfect crystal", "shift_eV": {"r²SCAN": 0.47, "HSE06": 0.49, "PBEsol": 0.42}, "agreement_between_methods": "The three methods agree on the sign. They span 0.07 eV, or 15% of their mean size.", "alignment_and_images_included_in_r²SCAN_eV": 0.03, "reference_sites_in_r²SCAN": [{"neighbours": "4 O at 1.64 to 1.65 Å", "Bader_charge_e": 1.72}]}], "structure_in_r²SCAN": {"shape": "One H lies between the sites, with 1 H at 0.70 Å, 3 Be at 1.61 Å and 3 O at 1.81 to 1.82 Å. One H lies between the sites, with 1 H at 0.70 Å, 3 O at 1.79 to 1.80 Å and 6 Be at 1.83 to 2.07 Å. Those two atoms are 0.70 Å apart.", "largest_force_eV_per_Å": 0.01, "nearest_and_most_shifted_atoms": {"columns": "atom, x, y and z (Å from the defect's middle), Bader charge (e), and initial-state shift (eV; Be 1s and O 1s) from its own site in the perfect crystal, or for one of the defect's own atoms from its reference", "rows": ["H1 -0.003 0.001 -0.351 -0.19 –", "H2 0.003 -0.001 0.351 +0.10 –", "Be3 -1.381 -0.797 -0.553 +1.73 +0.61", "Be4 0.000 1.594 -0.553 +1.73 +0.61", "Be5 1.378 -0.796 -0.553 +1.73 +0.62", "O6 1.391 -0.803 1.151 -1.71 +0.04", "O7 0.000 1.608 1.151 -1.71 +0.04", "O8 -1.393 -0.804 1.151 -1.71 +0.04", "O9 -1.416 0.818 -1.138 -1.71 -0.16", "O10 1.415 0.819 -1.138 -1.71 -0.16", "O11 -0.001 -1.635 -1.138 -1.71 -0.16", "Be12 1.373 0.794 1.672 +1.72 +0.22", "Be13 -0.001 -1.586 1.672 +1.72 +0.21", "Be14 -1.373 0.793 1.671 +1.72 +0.21", "Be15 -1.363 0.787 -2.756 +1.72 -0.13", "Be16 1.361 0.788 -2.756 +1.72 -0.13"]}, "primitive_cell_Å": ["2.6907 0.0000 0.0000", "-1.3454 2.3303 0.0000", "0.0000 0.0000 4.3706"], "supercell_matrix": [[-3, -5, 1], [-5, -3, -1], [4, 1, -2]], "nearest_image_Å": 12.5}, "run_times": ["r²SCAN relaxation in VASP, with core levels and a triplet's single point (226 atoms): 532 s on 16 vCPUs (AMD EPYC).", "r²SCAN relaxation of the perfect cell in VASP, with core levels (224 atoms): 248 s on 16 vCPUs (AMD EPYC).", "r²SCAN single points without a core hole and with each, in VASP, from a semilocal warm-up, 3 runs (224 to 226 atoms): 400 to 485 s each on 16 vCPUs (AMD EPYC).", "HSE06 single point without a core hole, in VASP, from a semilocal warm-up, 2 runs (224 to 226 atoms): 639 to 876 s each on 16 vCPUs (AMD EPYC, Intel Xeon).", "HSE06 single point with a core hole, in VASP, from a semilocal warm-up, 4 runs (224 to 226 atoms): 675 to 974 s each on 16 vCPUs (AMD EPYC).", "PBEsol single points without a core hole and with each, in VASP, from a semilocal warm-up, 3 runs (224 to 226 atoms): 211 to 409 s each on 16 vCPUs (AMD EPYC).", "PBEsol single point without a core hole, in VASP, from a semilocal warm-up (224 atoms): 63 s on 16 vCPUs (AMD EPYC).", "r²SCAN single point in VASP, and its Bader charges in critic2, 2 runs (224 to 226 atoms): 246 to 473 s each on 16 vCPUs (AMD EPYC)."]}